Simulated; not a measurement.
{"fragment": "NH2", "formula": "H2N", "covered_by": "acac*, 3 in the cell, or 1.9 a nm²", "abbreviations": {"acac": "acetylacetonate, C5H7O2"}, "face": "Ir(111)", "about": "Part of a network of reactions for the thermal atomic layer deposition of Ir on itself. The slab was cut from the crystal at rev-vdW-DF2's lattice (a = 3.859 Å), and is 11.1 Å thick, with its lowest 67% of atoms held. In rev-vdW-DF2's tests of this slab with Cl, CO and an adatom, a finer k-mesh than the energies' moved an energy of adsorption by up to 0.02 eV (1.0%), a wider cell (where the site was the same) by 0.05 eV (2.3%), and more held layers by 0.06 eV (2.9%), where the percentages are of those energies' mean size.", "method": "Plane-wave PAW DFT in our DFT code. rev-vdW-DF2 made the structures and vibrations, from starts that learned potentials proposed, and r²SCAN+rVV10, optB88-vdW and RPBE are single points on those structures. optB88-vdW is close kin to rev-vdW-DF2, so their agreement shows little. RPBE has no dispersion, so it binds large fragments too weakly, to the slab and to each other. A star marks what is adsorbed. Energies are electronic, with no zero-point energy unless they say so. PET-MAD ran with D3 dispersion. The slab is Ir150, with its lowest 100 atoms held, in a cell of 1.61 nm² by 30 Å, with a dipole correction. Its k-mesh is 2×2 shifted for structures and 3×3 shifted for energies, which are extrapolated from a Gaussian smearing of 0.2 eV. Each energy had a search for lower electronic states. rev-vdW-DF2's also tested for a magnet, and the other methods have spin only where it found one. In a bond or a structure the slab's atoms are marked (s) and the layer's (l), and z is from the slab's highest atom under the layer alone. Atoms count as bonded within 1.22 times the sum of their covalent radii plus 0.1 Å, and hollows of different stacking aren't told apart. Wavenumbers are with the slab held still, so by the reduced mass the stretch of a bond to one of its atoms is too low, by up to about half where that atom is much the lighter. The layer is held still too, so the stretch of a heavy atom's bond to one of its light atoms can be several times too low. The layer's copies are spectators, and whatever the equation names is added to them. Every structure has that same count, which stay whole on the slab but are arranged anew, and its energy is taken against the layer alone, as its own search arranged it, which needn't be the lowest way. What is added can squeeze the spectators into the rest of a small cell, which can cost more than on a wide face at this coverage. Only a metal atom that is added, bare or in a complex, may bond to spectators, and not if one of its ligands is their like. Any other bond to one counts as another species, and so as another step. Whether such a layer would form, or last at a process's temperature, isn't tested here.", "the_layer_alone_in_rev-vdW-DF2": {"copies_by_their_bonds": {"C to 1 Ir (×2); O to 1 Ir (×2)": 3}}, "known_errors": ["Against 9 binding energies of H, O and small molecules on Ru, Rh and Ir, derived from measurements, the mean absolute error was 0.33 eV (29% of the mean size) in rev-vdW-DF2, 0.49 (43%) in r²SCAN+rVV10, 0.33 (29%) in optB88-vdW and 0.29 (25%) in RPBE. In rev-vdW-DF2, all of them were too strong. RPBE's error is mostly that of NH₃ and two alkanes, which it binds too weakly or not at all. In rev-vdW-DF2, 7 differences between them of over 0.2 eV (0.61 on average) were 25% off, and 100% had the right sign. So rev-vdW-DF2 missed our pass mark (0.2 eV and 25%, with differences under 50% off and 85% right in sign). Trends between faces are barely tested. No measured case had a halogen, a precursor or a large ligand, or was on Mo or a compound.", "That check is of clean faces. Among spectators only two values were checked, water's binding among O on Ru and CO's barrier to burning among O on Rh (with 0.44 of a layer, against the measured 0.5), and the mean absolute error was 0.18 eV (20% of the mean size) in rev-vdW-DF2, 0.33 (37%) in r²SCAN+rVV10, 0.18 (21%) in optB88-vdW and 0.27 (30%) in RPBE. These are too few for a pass.", "A lower arrangement may exist. A fragment that is no step's reactant has seldom had such a start.", "Of 161 random states and tops on covered faces, a search twice as long from another seed found one lower by over 0.1 eV for 29 (18%), by 1.12 eV at most, and only a higher one for 25. It found one for 1 of the 2 that had none.", "In 14 random cases with no spin in the narrower cells, VASP's r²SCAN+rVV10 gave the saddles' heights over their two ends within 0.008 eV of this program's on average (1.0% of their mean size), and 0.04 eV at worst."], "search": "The learned potential PET-MAD relaxed 56 starts, and then 32 changes to the lowest. Some were set aside, as a spectator broke up (1 start). Another learned potential relaxed the lowest again. DFT relaxed 4 of the proposed structures.", "reaction": "NH3(g) → NH2* + 0.5 H2(g)", "its_energy_eV": {"covered": {"rev-vdW-DF2": -0.35, "r²SCAN+rVV10": -0.41, "optB88-vdW": -0.35, "RPBE": 0.17, "range": "0.58 eV, 181% of their mean size (0.06 eV without RPBE)", "signs": "differ, but only by RPBE's"}, "clean": {"rev-vdW-DF2": -0.5, "r²SCAN+rVV10": -0.61, "optB88-vdW": -0.47, "RPBE": 0.08}}, "rise_from_the_clean_face_eV": {"rev-vdW-DF2": 0.16, "r²SCAN+rVV10": 0.19, "optB88-vdW": 0.12, "RPBE": 0.09, "range": "0.10 eV, 71% of their mean size (0.07 eV without RPBE)", "signs": "agree"}, "in_rev-vdW-DF2": {"bonded": "N to 2 Ir", "bonded_on_the_clean_face": "N to 2 Ir", "bonds_to_the_slab_Å": {"N1–Ir(s)": [2.1, 2.1]}, "own_bonds_Å": {"N1–H2": 1.02, "N1–H3": 1.02}, "bader_charge_e": -0.21, "bader_charges_e": {"N1": -0.97, "H2": 0.37, "H3": 0.39}, "work_function_eV": {"the_layer_alone": 4.07, "with_it": 3.92}, "wavenumbers_cm-1": "220 321 499 719 742 775 1486 3319 3423", "to_the_nearest_spectators_Å": ["H3–O(l) 2.82", "H2–H(l) 2.99", "N1–O(l) 4.65"], "structure_Å": "N1 0.00 0.00 1.60; H2 0.71 -0.42 2.21; H3 -0.71 0.48 2.16; Ir(s) -0.64 -1.23 0.01; Ir(s) 0.72 1.08 -0.04; O(l) -1.23 3.24 1.87; H(l) 3.62 -0.41 2.91; O(l) 2.16 4.11 1.87"}, "notes": ["Some of the clean face's values are from a cell of another width."], "run_times": ["a search for a fragment's layers with the learned potential PET-MAD (276 atoms): 7,503 s on 16 vCPUs (AMD EPYC).", "anneals by molecular dynamics, and relaxations with a learned potential, and not DFT (192 atoms): 112 s on one shared H100.", "relaxations with a learned potential, and not DFT, 2 runs (192 to 195 atoms): 1 to 3 s each on one shared H100.", "rev-vdW-DF2 relaxation of a slab in our DFT code, 8 runs (192 to 195 atoms): 416 to 1,783 s each on 16 vCPUs (AMD EPYC, Intel Xeon).", "a run of our DFT code that needed more memory, 3 runs (192 to 195 atoms): 279 to 408 s each on 16 vCPUs (AMD EPYC, Intel Xeon).", "rev-vdW-DF2 single point on a slab in our DFT code, with a search for lower electronic states, 3 runs (192 to 195 atoms): 755 to 841 s each on 32 vCPUs (AMD EPYC).", "a search for a fragment's poses with the learned potential PET-MAD (153 atoms): 178 s on 16 vCPUs (AMD EPYC).", "a search for a fragment's poses among spectators with the learned potential PET-MAD (195 atoms): 485 s on 16 vCPUs (AMD EPYC).", "r²SCAN+rVV10 single point on a slab in our DFT code, with a search for lower electronic states, 2 runs (192 to 195 atoms): 957 to 2,316 s each on 16 vCPUs (AMD EPYC, Intel Xeon).", "optB88-vdW single point on a slab in our DFT code, with a search for lower electronic states, 2 runs (192 to 195 atoms): 294 to 366 s each on 16 vCPUs (AMD EPYC, Intel Xeon).", "RPBE single point on a slab in our DFT code, with a search for lower electronic states, 2 runs (192 to 195 atoms): 200 to 283 s each on 16 vCPUs (AMD EPYC).", "rev-vdW-DF2 single point on a slab in our DFT code, with a search for lower electronic states (192 atoms): 160 s on 16 vCPUs (AMD EPYC).", "rev-vdW-DF2 force constants of an adsorbate by finite differences in our DFT code (195 atoms): 2,217 s on 16 vCPUs (Intel Xeon)."]}